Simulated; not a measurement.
{"formula": "ZrTi2Cu", "space_group": "P4/mmm", "property": "orbital make-up of the electronic states", "method": {"name": "r²SCAN, with Löwdin's projections of the states", "program": "our DFT code", "known_error": "In our tests on 61 crystals, our DFT code and VASP agreed within 0.05 eV on a centre and 1 point on a share nine times in ten, but another choice of orbitals often changes a share by 10 to 60% of itself, and typically moves a centre by 0.1 eV, or by 0.3 for an early metal's d and 0.7 for a metal's p."}, "notes": ["Our DFT code projects the states on free atoms' orbitals, made orthogonal by Löwdin's method, and our own script averages over energy, so counts and shares are approximate.", "A shell's centre is the mean energy of the middle 80% of its filled states, over all its element's atoms, and its marks are the means around their 10% and 90% points. Its count includes its share of the bonds, so a formally empty shell has one too.", "Energies are from the Fermi level, and states are counted down to −12 eV, or −17 for Zr 4d and Ti 3d. A shell may have gaps between its marks, so its centre is a mean and needn't be a level. Weight in a distant band can pull a mark far out, and the centre too.", "Densities of states are of both spins, and are converged to about 5%, except beside narrow peaks and in dips. Those at the Fermi level are averaged over about 0.1 eV, so beside a steep edge they take in its tail.", "The rest of the states lies in shells that aren't named, such as most elements' outer s, or in no orbital, as between the atoms. Most metals' empty p shells aren't projected on, so their neighbours' counts and shares take in part of that weight."], "structure": {"cell": {"a": 3.034, "c": 7.468}, "sites": [["Zr", "1a", 0, 0, 0], ["Ti", "2h", 0.5, 0.5, 0.2852], ["Cu", "1b", 0, 0, 0.5]], "relaxed_in": "r²SCAN", "starting_structure": "a calculated one from the Alexandria database"}, "values": {"filled_shells": {"Zr 4d": {"electrons_per_atom": 3.3, "centre_eV": -1.5, "lower_mark_eV": -2.9, "upper_mark_eV": -0.5}, "Ti 3d": {"electrons_per_atom": 2.9, "centre_eV": -1.4, "lower_mark_eV": -3.7, "upper_mark_eV": -0.3}, "Cu 3d": {"electrons_per_atom": 9.6, "centre_eV": -3.58, "lower_mark_eV": -4.1, "upper_mark_eV": -2.6}}, "states_at_the_fermi_level_per_eV_per_atom": 0.85, "mean_states_per_eV_per_atom_in_ranges_from_the_fermi_level": {"−1.5 to 0 eV": 1.05, "−0.3 to 0 eV": 0.77, "0 to 0.3 eV": 1.22, "0 to 1.5 eV": 1.44}, "shares_at_the_fermi_level_percent": {"Ti 3d": 68, "Zr 4d": 10, "Cu 3d": 4, "the rest": 18}, "states_at_the_fermi_level_per_eV_per_atom_of_its_element": {"Zr 4d": 0.33, "Ti 3d": 1.16, "Cu 3d": 0.12}}, "ground_state": {"method": "r²SCAN", "program": "our DFT code", "energy_above_hull_meV_per_atom": 89, "magnetic_order": "none"}, "notes_on_the_results": {"notes": ["Within 1.5 eV of the Fermi level the density of states, per eV and atom and averaged over about 0.1 eV, is highest (2.24) at +1.30 eV. Within 1.5 eV of the Fermi level it is lowest (0.70) at −0.10 eV."]}, "run_times": {"this_property": ["Our DFT code, r²SCAN single point with density of states (4 atoms, 720 k-points, 4,356-point k-mesh for the density of states): 20 s on 4 vCPUs (AMD EPYC)."]}}